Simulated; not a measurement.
{"formula": "FeGa3", "space_group": "P4_2/mnm", "property": "an insulator's gap by self-consistent GW, with excitons in the screening", "method": {"name": "QSGW with the vertex, starting from the crystal as relaxed in r²SCAN", "program": "Our DFT code; VASP 6.6.1", "in_general": "Quasiparticle self-consistent GW, with a vertex that adds the attraction between electrons and holes to its screening, and so removes most of plain QSGW's excess. A like method missed measured gaps by 0.3 eV on average over 101 crystals (Großmann and colleagues, 2025). Spin–orbit coupling and phonons, which both narrow gaps, are left out. Our DFT code calculates the first step and VASP the further cycles. Our own scripts extrapolate the first step in plane waves and k-points, add the cycles' change, corrected for their coarse mesh, and interpolate onto denser bands."}, "structure": {"cell": {"a": 6.185, "c": 6.495}, "sites": [["Fe", "4f", 0.157, 0.157, 0], ["Ga", "4c", 0, 0.5, 0], ["Ga", "8j", 0.3447, 0.3447, 0.2637]], "relaxed_in": "r²SCAN", "starting_structure": "a measured one from the Crystallography Open Database"}, "values": {"band_gap_by_QSGW_with_the_vertex_in_eV": null, "least_direct_gap_by_QSGW_with_the_vertex_in_eV": null}, "notes_on_the_results": {"notes": ["QSGW with the vertex: no result. The cycles of GW don't settle. It counts as no value, but in a run on 8 k-points, with no correction, the gap in successive cycles was 0.81, 0.86, 0.78, 0.90, 0.93, 0.83, 0.91, 0.87, 0.84, 0.79, 0.57, −0.02, −0.40 eV.", "Its first step, G₀W₀ from HSE06 by our DFT code, gives a gap of 0.76 eV without spin–orbit coupling, with a numerical error of about ±0.09 eV. If the gap lies between d levels of Fe, it is among the least sure in GW, and two starts can differ by over 0.5 eV. "]}, "run_times": {"this_calculation": ["Our DFT code, G₀W₀@HSE06 quasiparticle energies with their ground state (16 atoms, 32 k-points, 674 bands, 100 eV screening cutoff): 21 min on 16 vCPUs (AMD EPYC).", "Our DFT code, G₀W₀@HSE06 quasiparticle energies with their ground state (16 atoms, 54 k-points, 674 bands, 100 eV screening cutoff): 14 min on 60 vCPUs (AMD EPYC).", "Our DFT code, G₀W₀@r²SCAN quasiparticle energies with their ground state, 2 runs (16 atoms, 2 k-points): 1.7 min (674 bands, 100 eV screening cutoff) and 8.3 min (765 bands, 105 eV screening cutoff) on 4 vCPUs (AMD EPYC).", "Our DFT code, G₀W₀@r²SCAN quasiparticle energies with their ground state, 2 runs (16 atoms, 2 k-points): 1.8 min (1,354 bands, 165 eV screening cutoff) and 7.0 min (2,523 bands, 260 eV screening cutoff) on 16 vCPUs (AMD EPYC).", "Our DFT code, r²SCAN single point with band energies (16 atoms, 5×5×5 k-mesh, bands at 13 k-points): 24 s on 4 vCPUs (Intel Xeon)."]}}